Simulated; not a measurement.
{"step": "Ru(dmpd)2* → Ru(CH3C(CH)CHC(CH2)CH3)(dmpd)* + H*", "abbreviations": {"dmpd": "2,4-dimethylpentadienyl, C7H11"}, "face": "Ru(10-15)", "about": "Part of a network of reactions for the thermal atomic layer deposition of Ru on itself. The slab was cut from the crystal at rev-vdW-DF2's lattice (a = 2.711, c = 4.276 Å), and is 7.2 Å thick, with its lowest 50% of atoms held. It has narrow (0001) terraces, between steps of both close-packed sorts. In rev-vdW-DF2's tests of this slab with Cl, CO and an adatom, a finer k-mesh than the energies' moved an energy of adsorption by up to 0.01 eV (0.6%), a wider cell (where the site was the same) by 0.01 eV (0.6%), and more held layers by 0.13 eV (7.0%), where the percentages are of those energies' mean size.", "method": "Plane-wave PAW DFT in our DFT code. rev-vdW-DF2 made the structures and vibrations, from starts that learned potentials proposed, and r²SCAN+rVV10, optB88-vdW and RPBE are single points on those structures. optB88-vdW is close kin to rev-vdW-DF2, so their agreement shows little, and RPBE has no dispersion, so it binds large fragments too weakly. A star marks what is adsorbed. Each fragment is alone in its cell on a clean face, where a film that grows is crowded and rough. Energies are electronic, with no zero-point energy unless they say so. The slab is Ru100, with its lowest 50 atoms held, in a cell of 1.69 nm² by 25 Å, with a dipole correction. Its k-mesh is 2×2 shifted for structures and 2×2 shifted for energies, which are extrapolated from a Gaussian smearing of 0.2 eV. Each energy had a search for lower electronic states. rev-vdW-DF2's also tested for a magnet, and the other methods have spin only where it found one. Wavenumbers are with the slab held still, so by the reduced mass the stretch of a bond to one of its atoms is too low, by up to about half where that atom is much the lighter. Reactants and products are each at their lowest found, and apart, from runs that aren't among those timed here. For a metal complex that any cycle doses, a whole silane, H2, O2, O3 and N2O, that is only among the forms in which it lands from the gas. Free molecules and solids were relaxed in rev-vdW-DF2 too, in cells and meshes of their own, and each method has one cutoff for them and the slab. Atoms count as bonded within 1.22 times the sum of their covalent radii plus 0.1 Å, and hollows of different stacking aren't told apart.", "search": "The learned potential PET-MAD began 18 scans and 40 guesses with the bonds half made, and refined the lowest, which it also tried at 24 other places. Another learned potential climbed from 32 copies of the lowest tops. DFT tried 2 of the lowest paths, and a lower one may exist. Moves between sites and conformers are taken to be faster than the step. One calculator jumped between all these structures, which is the likely cause of any warning on its trajectory's energy.", "known_errors": ["Against 15 barriers of small molecules on Ru, Rh, Ir and NiAl, derived from measurements (three are those of functionals that match molecular beams, one of them RPBE), the mean absolute error was 0.41 eV (46% of the mean size) in rev-vdW-DF2, 0.50 (55%) in r²SCAN+rVV10, 0.35 (39%) in optB88-vdW and 0.16 (18%) in RPBE. On average rev-vdW-DF2 put the 7 from the gas 0.56 eV (77%) too low, the 5 splittings on the surface 0.29 eV (31%) too low and the 3 recombinations 0.28 eV (22%) too high. In rev-vdW-DF2, 29 differences between them of over 0.2 eV (0.87 on average) were 58% off, and 86% had the right sign. So rev-vdW-DF2 missed our pass mark (0.2 eV and 25%, with differences under 50% off and 85% right in sign). RPBE met it. Trends between faces are barely tested. No measured case had a halogen, a precursor or a large ligand, or was on Mo or a silicide.", "In all 26 whole reactions that were checked against tabulated enthalpies (of metal halides, carbonyls and RuO₄), all four methods put the way from the gaseous precursor to the film too far uphill, by a mean 1.6 to 1.9 eV a molecule (47% to 57% of the mean size). Their spread doesn't show this error, and how it's shared among the steps is unknown.", "A random 162 steps were searched again on PET-MAD alone, about three times as hard and from another seed. In rev-vdW-DF2 its top was over 0.1 eV lower (about 14% of a typical barrier) in 24, and that much higher in 11. Only 10 of the lower ones were converged saddles that lead to the products, and those were at most 0.5 eV lower.", "As a test of the program alone, VASP made r²SCAN+rVV10 single points on the same structures for 1099 steps of smaller fragments without spin. Its barriers differed from our DFT code's by a mean 0.004 eV (0.6% of their mean size), and by at most 0.03."], "outcome": "The top is a saddle that was converged on DFT's forces, with a negative curvature along its mode. DFT relaxations from its two sides gave the structures before and after it. Those could stop at 0.05 eV/Å, so either may be a shelf and no true minimum.", "top_above_the_reactants_eV": {"rev-vdW-DF2": 0.11, "r²SCAN+rVV10": 0.15, "optB88-vdW": 0.13, "RPBE": 0.09, "range": "0.06 eV, 50% of their mean size (0.04 eV without RPBE)"}, "top_above_the_free_molecule_eV": {"rev-vdW-DF2": -4.65, "r²SCAN+rVV10": -5.3, "optB88-vdW": -4.37, "RPBE": -1.22, "range": "4.08 eV, 105% of their mean size (0.93 eV without RPBE)", "signs": "agree"}, "reaction_energy_eV": {"rev-vdW-DF2": -1.43, "r²SCAN+rVV10": -1.58, "optB88-vdW": -1.47, "RPBE": -1.51, "range": "0.15 eV, 10% of their mean size (0.15 eV without RPBE)", "signs": "agree"}, "rates": {"about": "By transition-state theory, at kT/h over the highest in free energy of the top and the two sides, with no tunnelling, diffusion or count of equivalent paths. Where two fragments meet, a constant is per site, and is to be multiplied by both coverages. The adsorbate's atoms vibrate harmonically on a rigid slab, with imaginary modes and those under 50 cm⁻¹ raised to that, which understates the entropy of what is loosely bound.", "°C": [200, 300, 400], "forward": {"rev-vdW-DF2_zero_point_change_to_the_top_eV": -0.12, "rev-vdW-DF2_prefactor_over_the_top_at_300_°C_per_s": "4.9e+12", "log10_rate_constant_per_s": {"rev-vdW-DF2": [12.8, 12.8, 12.8], "r²SCAN+rVV10": [12.4, 12.5, 12.6], "optB88-vdW": [12.5, 12.6, 12.7], "RPBE": [13.0, 13.0, 13.0], "range": [0.6, 0.5, 0.4], "range_without_RPBE": [0.4, 0.3, 0.2]}}, "backward": {"rev-vdW-DF2_zero_point_change_to_the_top_eV": -0.02, "rev-vdW-DF2_prefactor_over_the_top_at_300_°C_per_s": "3.0e+12", "log10_rate_constant_per_s": {"rev-vdW-DF2": [-3.7, -0.9, 1.1], "r²SCAN+rVV10": [-5.7, -2.5, -0.2], "optB88-vdW": [-4.4, -1.4, 0.7], "RPBE": [-4.3, -1.3, 0.7], "range": [2.0, 1.6, 1.3], "range_without_RPBE": [2.0, 1.6, 1.3]}}, "from_the_gas": {"about": "Of an ideal gas that is trapped at every collision, and then either leaves or takes this step, on 15 sites a nm².", "collisions_per_site_and_s_at_10_Pa": [4700.0, 4300.0, 4000.0], "log10_chance_per_collision": {"rev-vdW-DF2": [0.0, 0.0, 0.0], "r²SCAN+rVV10": [0.0, 0.0, 0.0], "optB88-vdW": [0.0, 0.0, 0.0], "RPBE": [0.0, 0.0, 0.0], "range": [0.0, 0.0, 0.0], "range_without_RPBE": [0.0, 0.0, 0.0]}}}, "in_rev-vdW-DF2": {"apart": {"Ru(dmpd)2*": "Ru to 5 Ru; C to 1 Ru (×6); H to 1 Ru (×2); C to 2 Ru", "Ru(CH3C(CH)CHC(CH2)CH3)(dmpd)*": "Ru to 5 Ru; C to 1 Ru (×7); C to 2 Ru", "H*": "H to 2 Ru"}, "along_the_path": {"before": {"eV_against_the_top_on_the_structures_mesh": -0.03, "parting_C2–H3_Å": 1.19, "bonded": "Ru to 5 Ru; C to 1 Ru (×6); H to 1 Ru (×2); C to 2 Ru (×2)"}, "top": {"eV_against_the_top_on_the_structures_mesh": 0.0, "parting_C2–H3_Å": 1.39, "bonded": "Ru to 5 Ru; C to 1 Ru (×6); H to 1 Ru (×2); C to 2 Ru (×2)"}, "after": {"eV_against_the_top_on_the_structures_mesh": -0.57, "parting_C2–H3_Å": 2.54, "bonded": "Ru to 5 Ru; C to 1 Ru (×5); H to 3 Ru; C to 2 Ru (×2); H to 1 Ru"}}, "at_the_top": {"bonds_to_the_slab_Å": {"Ru1–Ru(s)": [2.56, 2.56, 2.68, 2.71, 2.74], "C2–Ru(s)": [2.14], "H3–Ru(s)": [1.71], "C10–Ru(s)": [2.17], "C12–Ru(s)": [2.17], "C13–Ru(s)": [2.21, 2.26], "H15–Ru(s)": [1.93], "C20–Ru(s)": [2.15], "C23–Ru(s)": [2.5], "C30–Ru(s)": [2.14], "C31–Ru(s)": [2.27, 2.31]}, "own_bonds_Å": {"Ru1–C2": 2.44, "C2–H3": 1.39, "Ru1–C5": 2.21, "C2–C5": 1.43, "C5–C6": 1.51, "Ru1–C10": 2.42, "C5–C10": 1.51, "C10–C12": 1.5, "C12–C13": 1.44, "C13–H15": 1.16, "C12–C16": 1.51, "C20–C23": 1.44, "C23–C24": 1.52, "Ru1–C28": 2.25, "C23–C28": 1.45, "C28–C30": 1.5, "C30–C31": 1.46, "C30–C34": 1.52}, "bader_charge_e": -1.0, "bader_charges_e": {"Ru1": 0.31, "C2": -0.26, "C5": -0.09, "C6": 0.02, "C10": -0.19, "C12": -0.07, "C13": -0.26, "C16": 0.03, "C20": -0.18, "C23": -0.08, "C24": 0.02, "C28": -0.12, "C30": -0.08, "C31": -0.25, "C34": 0.03}, "work_function_eV": {"clean": 4.87, "with_it": 3.97}, "d_band_centre_of_the_bonded_atoms_when_clean_eV": -1.43, "largest_move_of_a_slab_atom_Å": 0.16, "wavenumbers_cm-1": "576i 69 72 92 103 114 139 151 162 169 170 176 185 202 211 222 223 232 242 257 275 283 318 320 342 344 353 379 401 405 460 466 482 507 546 554 558 575 616 650 672 689 741 764 813 828 838 885 899 902 923 941 952 959 965 976 977 992 996 997 1010 1027 1088 1103 1151 1155 1215 1221 1225 1238 1285 1291 1315 1341 1344 1347 1350 1358 1370 1393 1399 1421 1422 1423 1430 1430 1432 1438 1444 1627 2341 2660 2771 2885 2893 2909 2920 2931 2956 2968 2970 2974 2981 2998 3007 3008 3017 3026 3040 3048 3089", "structure_Å": "Ru1 0.00 0.00 0.71; C2 -2.19 0.95 1.21; H3 -3.57 0.91 1.03; H4 -2.08 1.93 1.70; C5 -1.77 -0.15 2.03; C6 -1.79 0.03 3.53; H7 -1.07 -0.62 4.05; H8 -2.79 -0.25 3.90; H9 -1.61 1.07 3.83; C10 -1.70 -1.55 1.47; H11 -0.66 -1.95 1.65; C12 -2.62 -2.64 1.94; C13 -4.03 -2.37 1.79; H14 -4.76 -2.99 2.33; H15 -4.33 -1.26 1.92; C16 -2.12 -3.63 2.96; H17 -1.14 -4.04 2.67; H18 -2.82 -4.48 3.09; H19 -2.00 -3.15 3.95; C20 3.41 -0.29 1.86; H21 4.03 0.61 1.94; H22 3.98 -1.19 2.13; C23 2.05 -0.27 2.33; C24 1.64 -1.52 3.08; H25 2.19 -1.55 4.04; H26 1.92 -2.43 2.52; H27 0.57 -1.57 3.30; C28 1.19 0.89 2.40; H29 0.47 0.86 3.23; C30 1.61 2.27 2.00; C31 0.50 3.19 1.74; H32 -0.50 2.87 2.05; H33 0.73 4.25 1.99; C34 2.90 2.89 2.50; H35 3.81 2.41 2.15; H36 2.92 2.86 3.61; H37 2.96 3.94 2.19; Ru(s) -0.73 1.04 -1.51; Ru(s) 0.60 -1.40 -1.49; Ru(s) -1.98 -1.30 -0.66; Ru(s) 1.25 2.08 -0.11; Ru(s) 2.56 -0.34 -0.12; Ru(s) -3.25 1.09 -0.64; Ru(s) -3.25 -3.49 0.05; Ru(s) -4.64 -1.11 0.02; Ru(s) 0.07 4.50 -0.11"}}, "notes": ["Whatever has over nine atoms other than H is in a wider cell than the rest. Each energy is taken against its own cell's clean slab."], "run_times": ["a search for a fragment's poses with the learned potential PET-MAD (137 atoms): 2,494 s on 16 vCPUs (Intel Xeon).", "a search for a step's saddles with the learned potential PET-MAD (137 atoms): 2,697 s on 16 vCPUs (AMD EPYC).", "rev-vdW-DF2 search for a saddle and its ends in our DFT code, with the learned potential PET-MAD choosing the steps, 2 runs (137 atoms): 1,474 to 12,071 s each on 16 vCPUs (AMD EPYC, Intel Xeon).", "rev-vdW-DF2 relaxation of a slab in our DFT code (100 atoms): 60 s on 16 vCPUs (AMD EPYC).", "rev-vdW-DF2 single point on a slab in our DFT code, with a search for lower electronic states, 3 runs (100 to 137 atoms): 44 to 1,893 s each on 16 vCPUs (AMD EPYC, Intel Xeon).", "r²SCAN+rVV10 single point on a slab in our DFT code, with a search for lower electronic states, 2 runs (100 to 137 atoms): 226 to 860 s each on 16 vCPUs (AMD EPYC, Intel Xeon).", "optB88-vdW single point on a slab in our DFT code, with a search for lower electronic states, 2 runs (100 to 137 atoms): 54 to 143 s each on 16 vCPUs (AMD EPYC, Intel Xeon).", "RPBE single point on a slab in our DFT code, with a search for lower electronic states, 2 runs (100 to 137 atoms): 59 to 114 s each on 16 vCPUs (Intel Xeon).", "searches for saddles and their ends with a learned potential, and not DFT (137 atoms): 25 s on one shared H100.", "rev-vdW-DF2 force constants of an adsorbate by finite differences in our DFT code, 7 runs (137 atoms): 1,131 to 1,857 s each on 16 vCPUs (AMD EPYC, Intel Xeon)."]}